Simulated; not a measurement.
{"formula": "La2MgPt4Sb3", "space_group": "P-4m2", "property": "orbital make-up of the electronic states", "method": {"name": "r²SCAN, with Löwdin's projections of the states", "program": "our DFT code", "known_error": "In our tests on 61 crystals, our DFT code and VASP agreed within 0.05 eV on a centre and 1 point on a share nine times in ten, but another choice of orbitals often changes a share by 10 to 60% of itself, and typically moves a centre by 0.1 eV, or by 0.3 for an early metal's d and 0.7 for a metal's p."}, "notes": ["Our DFT code projects the states on free atoms' orbitals, made orthogonal by Löwdin's method, and our own script averages over energy, so counts and shares are approximate.", "A shell's centre is the mean energy of the middle 80% of its filled states, over all its element's atoms, and its marks are the means around their 10% and 90% points. Its count includes its share of the bonds, so a formally empty shell has one too.", "Energies are from the Fermi level, and states are counted down to −12 eV, or −17 for La 5d, Sb 5s and Sb 5p. A shell may have gaps between its marks, so its centre is a mean and needn't be a level. Weight in a distant band can pull a mark far out, and the centre too.", "Densities of states are of both spins, and are converged to about 5%, except beside narrow peaks and in dips. Those at the Fermi level are averaged over about 0.1 eV, so beside a steep edge they take in its tail.", "The rest of the states lies in shells that aren't named, such as most elements' outer s, or in no orbital, as between the atoms. Most metals' empty p shells aren't projected on, so their neighbours' counts and shares take in part of that weight.", "The d shell of La is wide enough to take in part of the neighbours' states, so its weight in the filled states and at the Fermi level can be too high.", "The f shell of La is empty in the free atom, so its count is mixed in from other states, and its weight in the filled states and at the Fermi level depends much on the projection.", "These states are calculated without spin–orbit coupling, which would split Pt 5d and Sb 5p."], "values": {"filled_shells": {"La 5d": {"electrons_per_atom": 2.2, "centre_eV": -2.55, "lower_mark_eV": -7.4, "upper_mark_eV": -0.3}, "La 4f": {"electrons_per_atom": 0.2, "centre_eV": -1.97, "lower_mark_eV": -5.1, "upper_mark_eV": -0.2}, "Pt 5d": {"electrons_per_atom": 9.2, "centre_eV": -3.59, "lower_mark_eV": -5.3, "upper_mark_eV": -1.8}, "Sb 5s": {"electrons_per_atom": 1.5, "centre_eV": -10.42, "lower_mark_eV": -11.3, "upper_mark_eV": -4.7}, "Sb 5p": {"electrons_per_atom": 3.5, "centre_eV": -4.1, "lower_mark_eV": -6.3, "upper_mark_eV": -0.8}}, "states_at_the_fermi_level_per_eV_per_atom": 0.46, "mean_states_per_eV_per_atom_in_ranges_from_the_fermi_level": {"−1.5 to 0 eV": 0.56, "−0.3 to 0 eV": 0.49, "0 to 0.3 eV": 0.38, "0 to 1.5 eV": 0.36}, "shares_at_the_fermi_level_percent": {"La 5d": 34, "Pt 5d": 20, "Sb 5p": 19, "La 4f": 5, "Sb 5s": 2, "the rest": 21}, "states_at_the_fermi_level_per_eV_per_atom_of_its_element": {"La 5d": 0.77, "La 4f": 0.12, "Pt 5d": 0.23, "Sb 5s": 0.035, "Sb 5p": 0.29}}, "structure": {"cell": {"a": 4.549, "c": 10.794}, "sites": [["La", "2g", 0, 0.5, 0.2645], ["Mg", "1a", 0, 0, 0], ["Pt", "1c", 0.5, 0.5, 0.5], ["Pt", "1d", 0, 0, 0.5], ["Pt", "2g", 0, 0.5, 0.8714], ["Sb", "1b", 0.5, 0.5, 0], ["Sb", "2g", 0, 0.5, 0.6316]], "relaxed_in": "r²SCAN", "starting_structure": "a calculated one from the Alexandria database"}, "ground_state": {"method": "r²SCAN", "program": "our DFT code", "energy_above_hull_meV_per_atom": 49, "magnetic_order": "none"}, "notes_on_the_results": {"notes": ["Within 1.5 eV of the Fermi level the density of states, per eV and atom and averaged over about 0.1 eV, is highest (0.75) at −1.10 eV. Within 1.5 eV of the Fermi level it is lowest (0.26) at +1.10 eV."]}, "run_times": {"this_property": ["Our DFT code, r²SCAN single point with density of states (10 atoms, 256 k-points, 1,350-point k-mesh for the density of states): 39 s on 16 vCPUs (AMD EPYC)."]}}